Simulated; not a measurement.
{"film": "amorphous Ga–Zn oxide (Ga:Zn = 1:2)", "defect": "one added H", "method": "Plane-wave PAW DFT in VASP 6.6.1, with the potentials In_d, Ga_d_GW, Zn, O and H, at 450 eV, in a periodic amorphous cell of about 72 metal atoms, made self-consistent at the one k-point (¼, ¼, ¼). Each run begins with a rough one in PBEsol, which in a charged cell gives a BRMIX warning, as it starts from neutral atoms. Every run is a single point at a structure that r²SCAN relaxed in our DFT code, in a cell that a learned potential had quenched. A defect's structure is a minimum from a search about one site. It needn't be the lowest there, nor its charge the stable one. The cell has one defect for about 100 O, and a uniform background cancels any charge. Its O are matched to the perfect film's by the least movement, which also names any vacant site, and a distance from the defect is from the nearest of that site and its H. r²SCAN and LAK are meta-GGAs, and HSE06 is a screened hybrid. A shift is a core electron's binding energy, as XPS sees it, less its element's mean in the perfect cell. An initial-state shift has no hole, and is that of the depth of r²SCAN's 1s level, for the metals too. A shift with the hole comes from the cost in total energy of taking an electron from one atom's O 1s, In 3d, Ga 2p or Zn 2p shell and out of the cell, while the valence electrons relax, without spin, and the atoms and the other core electrons are held. That cost less the 1s level's depth is set against its mean over eight O, or two atoms of that metal, drawn at random from the perfect cell, and the difference is added to the initial-state shift. A defect's cell is aligned with the perfect one on the levels of the half of the atoms that lie furthest from the defect. The atoms described are any hydroxyl's O, the nearest metal to any H on metal and, where electrons are trapped, the nearby metal or pair of metals whose spheres gain most s electrons in r²SCAN. Beside an H, those must also match the metals that hold the electrons in our DFT code. If that leaves no O or no metal, the most changed one is added, which is that within 4 Å whose 1s level the defect moves most, up or down. In, Ga and Zn count as bonded to O within 2.65, 2.35 and 2.5 Å, and to H within 2.45, 2.2 and 2.25, and H to O within 1.3.", "film's_making": "The film is modelled by 7 cubic, periodic and stoichiometric cells of 156 atoms, with no surface and no hydrogen of their own. A learned potential cooled each from a melt, at 30 K/ps from 1,900 to 700 K, at no pressure. Most compositions were cooled more slowly, but those like this one then tend to crystallise. 1 more of this film's cells was dropped for beginning to crystallise. r²SCAN relaxed the cells to zero pressure, though a cube keeps a shear stress of about 1 GPa, and aged them: it put a vacancy (neutral, and +2) or a proton at each O, or a hydride beside each metal atom, relaxed, undid that and relaxed again, and kept any form that was over 0.04 eV lower with no O–O or metal–metal bond. A wider search can still find lower ones. A sputtered or ALD film isn't made so, and its structure may differ.", "known_errors": "An initial-state shift can have the wrong sign beside a defect: in our first 450 or so defects, r²SCAN's hole added 0.4 to 1.0 eV at a hydroxyl, and took 0.3 to 1.0 eV from a metal with trapped electrons, 0.2 ± 0.1 from a hydride's metal and 0.1 ± 0.2 from an O beside a vacancy. Beside a charged defect that was alone, with no free carriers, the shifts would be roughly 0.2 eV higher for each positive charge and lower for each negative one, which can be 100% of them, and that isn't added. The few drawn atoms leave the zero of the shifts with a hole unsure by about 0.04 eV, or 8% of a shift of 0.5 eV. In five defects' cells, a cutoff of 600 eV or four k-points moved r²SCAN's shifts by at most 0.01 eV, or 2% of their mean size. Between gases, such shifts were within about 5% of those of PySCF with all electrons, though each metal had only two or three gases. No larger cell was tried, and no second code has repeated a film.", "lab_check": "Against hydroxyls' measured O 1s shifts in eight crystalline hydroxides and oxyhydroxides, r²SCAN's were 14% (0.16 eV) off on average, mostly too small, which passes our bar of 25%. LAK's and HSE06's were 12% off. In amorphous InGaZnO₄, ZnGa₂O₄ and ZnAl₂O₄, seven separations of O 1s from a metal's line, less the same in that metal's own oxide, were 92% (0.23 eV) off in r²SCAN, which misses that bar, though the sources themselves scatter by 0.1 to 0.3 eV. The shifts of metal–metal bonds in GaSe and InSe had the right sign and were 33% too small, but are too few for a test. No shift at a vacancy or a hydride was checked.", "series": "XPS shifts: added H atoms in amorphous Ga–Zn oxide (Ga:Zn = 1:2)", "cell": {"name": "cell 5, site 138", "atoms_with_no_defect": "Ga24 Zn48 O84", "side_Å": 12.67, "film's_density_g/cm³": 5.14}, "charge": "−1", "hydrogen_is": "a hydroxyl", "atoms_within_4_Å_of_the_defect_or_described_below,_by_their_numbers_in_this_cell,_xyz_in_Å": "H 156: 0.00 0.00 0.00; O 112: -0.20 0.95 0.03; O 153: 0.25 -1.68 -0.52; Zn 66: 0.33 1.66 1.75; Ga 7: -1.63 -1.94 -0.40; Zn 41: -2.16 1.26 -0.71; Ga 9: 1.29 -1.17 -1.95; O 86: -2.71 -0.52 -0.01; Zn 36: -0.20 1.73 -2.45; O 121: 0.83 0.19 -3.15; O 85: 2.99 -0.58 -1.56; O 130: -1.03 1.25 3.04; Zn 71: 0.48 -3.50 0.33; O 151: 1.66 2.52 -1.86; O 138: 0.33 3.52 0.76; O 136: -1.46 -3.25 0.91; O 115: 2.04 1.47 2.78; O 132: -1.90 -2.71 -2.03; Zn 29: 2.79 1.09 -2.51; Zn 38: -1.45 -0.44 3.65; Zn 47: -2.72 1.93 -3.08", "about_this_form": ["A wider search in r²SCAN has since found a lower form at this site and charge.", "Its H is bonded as at charge +1, and metals nearby trap the two further electrons. Except in Ga-rich films with no In, such forms nearly always lie over their site's form at +1 in HSE06, even with the Fermi level at the conduction edge."], "atoms": [{"line": "O 1s of atom 112", "is": "a hydroxyl's O", "neighbours_(and_how_many_O_each_metal_has)": "Zn at 1.94 Å (4 O), Zn at 2.11 Å (4 O); H at 0.974 Å", "from_the_defect_Å": 0.97, "in_the_perfect_film": "Zn at 1.89 Å (4 O), Zn at 1.98 Å (4 O), Ga at 2.06 Å (5 O), Zn at 2.09 Å (4 O)", "moved_from_there_Å": 2.39, "initial-state_shift_in_r²SCAN_eV": -0.32, "of_which_the_change_from_the_perfect_film_eV": -0.5, "shift_with_the_hole_eV": {"r²SCAN": 0.07, "LAK": 0.16, "HSE06": 0.02}}, {"line": "Zn 2p of atom 47", "is": "a metal with a share of the trapped electrons", "neighbours": "O at 2.00, 2.01 and 2.03 Å; nearest metal Zn at 2.53 Å", "from_the_defect_Å": 4.54, "in_the_perfect_film": "O at 1.92, 1.96, 2.01 and 2.09 Å; nearest metal Zn at 2.75 Å", "moved_from_there_Å": 0.24, "s_electrons_gained_in_r²SCAN": 0.07, "initial-state_shift_in_r²SCAN_eV": 0.23, "of_which_the_change_from_the_perfect_film_eV": 0.2, "shift_with_the_hole_eV": {"r²SCAN": -0.34, "LAK": -0.35, "HSE06": -0.42}}], "other_atoms_within_4_Å": {"columns": "the atom (and its neighbours), its distance from the defect in Å, its initial-state shift in r²SCAN, and the change in that from the perfect film, in eV", "rows": ["O 153 (Ga2Zn) 1.77 0.29 0.16", "Zn 66 (4 O) 2.44 -0.41 -0.65", "Ga 7 (4 O) 2.56 0.29 0.07", "Zn 41 (4 O) 2.60 0.37 0.10", "Ga 9 (4 O) 2.61 -0.12 0.08", "O 86 (Ga2Zn) 2.76 0.33 -0.38", "Zn 36 (3 O, was 4 O) 3.00 0.35 0.54", "O 121 (GaZn3) 3.27 -0.27 -0.09", "O 85 (GaZn2) 3.42 -0.15 -0.12", "O 130 (Zn3) 3.44 -0.65 -0.39", "Zn 71 (4 O) 3.55 -0.06 0.06", "O 151 (Zn4) 3.55 -0.33 -0.26", "O 138 (GaZn3) 3.61 0.30 -0.24", "O 136 (Ga2Zn) 3.68 0.04 0.16", "O 115 (GaZn3) 3.74 0.09 -0.10", "O 132 (Ga2Zn) 3.89 0.13 0.06", "Zn 29 (4 O) 3.91 -0.33 -0.30", "Zn 38 (4 O) 3.95 -0.11 -0.04"]}, "initial-state_shifts_in_r²SCAN_of_the_cell's_83_O_other_than_a_hydroxyl's": {"mean_change_from_the_perfect_film_of_the_10_within_4_Å_eV": -0.12, "greatest_eV": {"here": 0.8, "at_the_same_sites_in_the_perfect_film": 0.82}, "number_over_+0.8_eV": {"here": 0, "at_the_same_sites_in_the_perfect_film": 1}}, "rough_addition_to_the_shifts_beside_the_defect_if_it_were_alone,_with_no_background_or_free_carriers,_as_a_point_charge_in_the_film's_calculated_static_permittivity_eV": -0.26, "mean_seconds_for_one_hole_on_16_vCPUs,_with_the_last_two_starting_from_r²SCAN's_orbitals": {"the start in PBEsol": 238, "r²SCAN": 298, "LAK": 292, "HSE06": 2204}, "run_times": ["r²SCAN ground state, with core levels and field gradients, in VASP, 2 runs (156 to 157 atoms): 606 to 847 s each on 16 vCPUs (AMD EPYC).", "single points with a core hole in r²SCAN, then LAK, then HSE06, in VASP, 2 runs (157 atoms): 2,970 to 3,093 s each on 16 vCPUs (Intel Xeon).", "LAK ground state, with core levels and field gradients, in VASP (157 atoms): 794 s on 16 vCPUs (AMD EPYC).", "HSE06 ground state, with core levels and field gradients, in VASP (157 atoms): 2,556 s on 16 vCPUs (AMD EPYC)."]}